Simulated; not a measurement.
{"material": "amorphous SiO₂/largely crystalline HfO₂ with an oxide layer of 75% Ta and 25% Lu", "family": "dipole layers between amorphous silica and largely crystalline hafnia", "design": {"dopant": "Lu", "codopant": "Ta", "share": 75}, "added_cations_1e14_per_cm2": {"Lu": 1.81, "Ta": 5.44}, "method": "Learned potentials made this structure. NEP89 quenched the two films, and PET-MAD relaxed them, and then, with every mass set to 25 u, melted the middle of the stack at 5000 K, held it at 3200 K for 4.5 ps, cooled it to 1400 K in 9 ps and then to 100 K, and relaxed it. r²SCAN at 500 eV (PAW, Γ point, dipole correction) then relaxed it for up to 12 steps, towards 0.12 eV/Å. Atoms tagged 0 stayed where the potentials put them, and those tagged 2 moved as one body. The undoped stacks' and crystalline oxides' values were calculated beforehand in the DFT code, with the same PAW files. A threshold shift is the vacuum step of a blank, which is the same stack with a layer of HfO₂, less this stack's.", "check_against_measurements": "This method missed its check: for six elements, differences between mean shifts were 0.32 V off, where 0.25 was allowed and predicting no change gives 0.44. That supports a large change's direction, and not its size. The other quantities are unchecked. No measured shift was compared for Lu.", "limits": "There is no silicon channel, gate metal or fixed charge, and the layer was put at the interface by hand. The potentials have no explicit long-range electrostatics. PET-MAD's energies favour large dipoles more than r²SCAN's do, so it probably exaggerates differences between layers. The slab's free faces can set its gap. The melt's height is fixed by an assumed volume for each oxide, which the added thickness mostly repeats.", "note": "This is one small glass. Its step scatters from glass to glass by 0.6 to 1.2 V, depending on the layer, so only the mean of many is a prediction. A state's shares are as the DFT code divides it among the atoms, and another division would give other shares.", "zero_of_the_shifts": "The blank only adds HfO₂ to HfO₂, which should shift nothing, yet its vacuum step lies 0.26 ± 0.05 V from that of the stack with no layer, for an unknown cause. So the zero of these shifts is unsure by about that much, and those from the blank were mostly more negative than the measured ones.", "threshold_shift_of_all_cells_V": {"mean": 0.035, "standard_error": 0.078, "cells": 127, "mean_from_the_stack_with_no_layer": 0.296}, "r2SCAN": {"vacuum_step_hafnia_less_silica_eV": -1.632, "slab_gap_eV": 3.527, "highest_filled_state_shares": {"O": 0.94, "Si": 0.03, "Hf": 0.0, "Ta": 0.0, "Lu": 0.02}, "lowest_empty_state_shares": {"O": 0.37, "Si": 0.0, "Hf": 0.07, "Ta": 0.56, "Lu": 0.0}, "threshold_shift_V": -0.145, "largest_force_left_eV_per_angstrom": 0.097, "dopants": {"Lu": {"effective_coordination_number": 4.78, "oxygen_bond_angstrom": 2.193, "share_of_its_oxygens_on_Si": 0.5, "share_of_its_oxygens_on_Hf": 0.2}, "Ta": {"effective_coordination_number": 5.36, "oxygen_bond_angstrom": 1.955, "share_of_its_oxygens_on_Si": 0.11, "share_of_its_oxygens_on_Hf": 0.67}}, "Si_O_Si_bridges": 44, "oxygens_on_one_Si": 8, "O_O_bonds": 0}, "structure_from_the_learned_potentials": {"cell_angstrom": [10.5, 10.5, 30.0], "elements": "O O Si O Si Si Si O O O O Si O O O O O O O Si O Si O Si O Si Si O O Si O Si O O O O O Si O O Si O Si Si O O Si O O O O Si Si O O O Si O Si O O O O O O O O Si O Si Si O O O O O Hf O O Hf Hf Hf O O Hf O O O O O Hf O O Hf Hf Hf Hf O O O O O Hf O Hf O O O Hf O O O O O O O Hf Hf Hf Hf Hf O Hf Hf O O O O O O Hf O O Hf O O O Hf O O Hf O O O O O O Ta O O O Ta O O Ta Lu Ta O Lu Ta O O O O Ta O O O O O", "tags": "10101110010010010110101010010010010000111011101000000100111001110110001011212111111121122221121212111121122121122222111111212111111121111221111111111111111111111111111111", "positions_angstrom": [[3.581, 1.585, 10.195], [4.858, 1.587, 7.765], [5.01, 6.896, 9.679], [4.294, 5.002, 6.844], [10.452, 1.934, 11.657], [2.868, 0.76, 11.372], [2.669, 5.466, 14.696], [9.667, 4.363, 6.248], [8.791, 8.791, 8.391], [1.227, 1.008, 11.163], [9.619, 6.216, 7.911], [8.195, 3.984, 6.869], [4.517, 5.952, 10.917], [8.882, 0.385, 5.297], [7.023, 5.058, 6.512], [9.99, 2.959, 10.463], [2.601, 3.229, 6.032], [3.776, 9.877, 11.218], [7.479, 2.609, 10.658], [2.325, 1.642, 6.133], [3.0, 9.242, 14.808], [7.65, 1.052, 6.142], [5.083, 7.718, 15.272], [9.894, 7.629, 8.648], [5.542, 9.0, 12.916], [5.708, 5.776, 7.1], [1.197, 8.036, 6.372], [10.434, 5.532, 12.375], [0.794, 8.129, 7.969], [0.125, 5.529, 6.817], [6.529, 0.14, 11.181], [8.999, 10.402, 8.397], [2.305, 1.253, 7.736], [3.336, 5.98, 13.324], [0.942, 1.291, 5.39], [7.701, 0.554, 7.694], [5.988, 5.991, 8.688], [3.509, 1.893, 8.643], [9.057, 2.377, 16.21], [8.862, 7.705, 12.285], [4.697, 5.509, 12.501], [0.524, 9.231, 5.519], [5.363, 9.454, 11.381], [5.964, 7.809, 13.928], [0.266, 2.888, 12.931], [8.339, 3.732, 8.465], [0.003, 4.402, 13.538], [3.242, 3.494, 8.652], [4.696, 9.592, 7.209], [5.389, 7.23, 6.439], [7.774, 2.646, 6.09], [4.857, 0.524, 6.507], [4.173, 8.086, 7.116], [8.489, 5.208, 10.756], [3.883, 7.493, 8.61], [3.593, 0.827, 5.524], [8.573, 3.723, 10.078], [9.515, 9.86, 15.702], [9.418, 6.454, 11.449], [1.544, 5.079, 7.477], [6.196, 0.616, 5.609], [9.068, 1.035, 12.136], [4.892, 3.972, 12.892], [10.149, 7.2, 10.179], [0.556, 6.672, 5.751], [8.891, 0.411, 9.888], [9.766, 5.116, 17.505], [10.387, 0.167, 5.877], [2.803, 8.039, 6.256], [2.924, 4.26, 7.247], [7.85, 1.058, 10.959], [10.269, 0.291, 7.487], [1.539, 8.419, 17.24], [8.602, 0.933, 21.942], [6.241, 4.564, 22.88], [5.058, 8.378, 19.746], [1.966, 6.31, 23.856], [5.173, 6.295, 21.26], [5.467, 0.944, 19.628], [9.188, 4.534, 19.63], [3.564, 4.548, 17.93], [6.17, 2.695, 18.837], [7.587, 0.559, 14.41], [8.607, 8.046, 21.845], [9.651, 1.061, 23.634], [5.205, 2.896, 21.313], [10.095, 2.722, 19.312], [6.239, 1.063, 22.887], [8.437, 2.811, 23.981], [3.295, 8.062, 23.818], [7.129, 6.316, 22.261], [4.194, 9.887, 17.461], [4.299, 6.604, 17.699], [1.966, 9.807, 23.86], [4.229, 8.098, 21.905], [7.129, 2.812, 22.262], [1.565, 2.792, 20.121], [8.435, 6.306, 23.977], [7.58, 6.202, 20.22], [1.855, 5.755, 18.208], [2.703, 9.817, 21.996], [2.211, 8.163, 20.183], [9.653, 4.562, 23.622], [10.14, 6.526, 19.76], [6.027, 9.869, 18.57], [3.291, 1.06, 23.808], [0.214, 2.804, 22.918], [3.091, 4.562, 20.076], [7.129, 9.814, 22.265], [8.642, 4.53, 21.828], [0.572, 1.093, 20.906], [8.434, 9.808, 23.987], [0.213, 6.309, 22.921], [0.213, 9.807, 22.93], [6.238, 8.063, 22.888], [0.926, 4.557, 24.694], [4.168, 4.544, 21.958], [4.241, 1.128, 21.883], [3.578, 8.132, 16.464], [9.22, 1.025, 19.986], [3.111, 1.24, 17.39], [7.196, 7.771, 18.328], [9.651, 8.062, 23.63], [1.618, 6.144, 20.174], [3.293, 4.563, 23.806], [5.35, 4.607, 18.955], [10.287, 9.455, 19.93], [2.983, 1.032, 20.184], [7.613, 9.825, 20.112], [0.591, 4.474, 20.669], [0.472, 6.621, 16.896], [5.118, 9.844, 21.738], [0.926, 1.062, 24.703], [8.77, 8.004, 19.731], [7.77, 3.888, 18.171], [3.451, 1.547, 15.432], [2.75, 6.3, 21.98], [1.965, 2.809, 23.854], [0.925, 8.056, 24.702], [7.141, 9.512, 16.764], [5.757, 6.602, 19.154], [9.712, 7.214, 15.441], [6.689, 3.5, 15.613], [2.724, 2.87, 21.987], [9.586, 8.128, 17.715], [7.457, 8.2, 14.486], [3.631, 4.568, 15.688], [8.069, 7.756, 16.296], [1.323, 0.568, 16.168], [4.54, 2.716, 17.503], [1.586, 0.159, 18.488], [2.175, 0.282, 14.39], [2.166, 2.915, 18.184], [5.921, 6.414, 13.114], [0.222, 9.851, 17.271], [4.865, 3.053, 14.766], [8.303, 4.161, 16.236], [9.293, 0.383, 18.024], [9.079, 9.499, 13.472], [1.633, 10.001, 20.324], [0.621, 10.223, 13.572], [7.707, 2.575, 20.292], [9.252, 4.485, 14.556], [2.193, 6.698, 15.637], [8.08, 0.74, 16.147], [5.686, 8.238, 10.348], [1.325, 4.618, 14.454], [7.416, 6.041, 16.337], [6.771, 1.27, 17.505], [3.094, 1.188, 12.912]]}, "structure_after_r2SCAN": {"cell_angstrom": [10.5, 10.5, 30.0], "elements": "O O Si O Si Si Si O O O O Si O O O O O O O Si O Si O Si O Si Si O O Si O Si O O O O O Si O O Si O Si Si O O Si O O O O Si Si O O O Si O Si O O O O O O O O Si O Si Si O O O O O Hf O O Hf Hf Hf O O Hf O O O O O Hf O O Hf Hf Hf Hf O O O O O Hf O Hf O O O Hf O O O O O O O Hf Hf Hf Hf Hf O Hf Hf O O O O O O Hf O O Hf O O O Hf O O Hf O O O O O O Ta O O O Ta O O Ta Lu Ta O Lu Ta O O O O Ta O O O O O", "tags": "10101110010010010110101010010010010000111011101000000100111001110110001011212111111121122221121212111121122121122222111111212111111121111221111111111111111111111111111111", "positions_angstrom": [[3.622, 1.575, 10.189], [4.858, 1.587, 7.765], [5.016, 6.902, 9.666], [4.294, 5.002, 6.844], [10.497, 1.919, 11.614], [2.905, 0.748, 11.353], [2.741, 5.366, 14.661], [9.667, 4.363, 6.248], [8.791, 8.791, 8.391], [1.269, 0.993, 11.13], [9.619, 6.216, 7.911], [8.195, 3.984, 6.869], [4.498, 5.956, 10.882], [8.882, 0.385, 5.297], [7.023, 5.058, 6.512], [10.018, 2.933, 10.42], [2.601, 3.229, 6.032], [3.814, 9.864, 11.222], [7.51, 2.604, 10.676], [2.325, 1.642, 6.133], [3.088, 9.153, 14.753], [7.65, 1.052, 6.142], [5.178, 7.635, 15.229], [9.894, 7.629, 8.648], [5.591, 8.97, 12.902], [5.708, 5.776, 7.1], [1.197, 8.036, 6.372], [10.494, 5.513, 12.353], [0.794, 8.129, 7.969], [0.125, 5.529, 6.817], [6.566, 0.131, 11.195], [8.999, 10.402, 8.397], [2.305, 1.253, 7.736], [3.389, 5.908, 13.294], [0.942, 1.291, 5.39], [7.701, 0.554, 7.694], [5.988, 5.991, 8.688], [3.509, 1.893, 8.643], [9.109, 2.283, 16.124], [8.895, 7.673, 12.243], [4.732, 5.475, 12.437], [0.524, 9.231, 5.519], [5.4, 9.44, 11.372], [6.031, 7.75, 13.87], [0.319, 2.865, 12.883], [8.339, 3.732, 8.465], [0.058, 4.369, 13.499], [3.242, 3.494, 8.652], [4.696, 9.592, 7.209], [5.389, 7.23, 6.439], [7.774, 2.646, 6.09], [4.857, 0.524, 6.507], [4.173, 8.086, 7.116], [8.534, 5.186, 10.749], [3.883, 7.493, 8.61], [3.593, 0.827, 5.524], [8.599, 3.707, 10.068], [9.598, 9.805, 15.589], [9.473, 6.422, 11.428], [1.544, 5.079, 7.477], [6.196, 0.616, 5.609], [9.121, 1.024, 12.121], [4.965, 3.932, 12.773], [10.192, 7.188, 10.166], [0.556, 6.672, 5.751], [8.913, 0.408, 9.887], [9.861, 4.992, 17.401], [10.387, 0.167, 5.877], [2.803, 8.039, 6.256], [2.924, 4.26, 7.247], [7.882, 1.053, 10.965], [10.269, 0.291, 7.487], [1.624, 8.359, 17.139], [8.841, 0.812, 21.831], [6.493, 4.451, 22.753], [5.189, 8.257, 19.702], [2.218, 6.198, 23.73], [5.422, 6.17, 21.16], [5.633, 0.79, 19.655], [9.383, 4.455, 19.472], [3.721, 4.436, 17.826], [6.292, 2.594, 18.833], [7.611, 0.489, 14.347], [8.859, 7.915, 21.723], [9.903, 0.949, 23.508], [5.456, 2.818, 21.124], [10.282, 2.626, 19.219], [6.492, 0.951, 22.76], [8.689, 2.699, 23.855], [3.548, 7.949, 23.692], [7.381, 6.204, 22.135], [4.302, 9.781, 17.431], [4.415, 6.525, 17.65], [2.218, 9.695, 23.734], [4.511, 7.985, 21.825], [7.382, 2.7, 22.136], [1.734, 2.707, 20.037], [8.687, 6.193, 23.85], [7.797, 6.099, 20.084], [1.997, 5.619, 18.097], [2.935, 9.691, 21.847], [2.264, 8.069, 19.995], [9.905, 4.45, 23.495], [10.357, 6.459, 19.525], [6.152, 9.76, 18.494], [3.544, 0.947, 23.681], [0.467, 2.691, 22.792], [3.277, 4.468, 19.967], [7.382, 9.701, 22.138], [8.867, 4.425, 21.707], [0.768, 1.003, 20.83], [8.687, 9.695, 23.861], [0.466, 6.197, 22.794], [0.466, 9.695, 22.803], [6.491, 7.951, 22.762], [1.178, 4.444, 24.568], [4.398, 4.44, 21.828], [4.494, 1.009, 21.668], [3.671, 8.044, 16.416], [9.422, 0.928, 19.876], [3.218, 1.139, 17.349], [7.307, 7.715, 18.251], [9.904, 7.949, 23.504], [1.815, 6.048, 20.057], [3.546, 4.451, 23.68], [5.518, 4.518, 18.844], [10.418, 9.393, 19.828], [3.161, 0.924, 20.007], [7.775, 9.697, 20.025], [0.763, 4.403, 20.555], [0.568, 6.537, 16.881], [5.362, 9.728, 21.703], [1.178, 0.949, 24.577], [8.941, 7.917, 19.608], [7.888, 3.755, 18.11], [3.586, 1.424, 15.398], [2.991, 6.214, 21.852], [2.217, 2.696, 23.728], [1.177, 7.944, 24.575], [7.232, 9.41, 16.662], [5.913, 6.494, 19.05], [9.799, 7.081, 15.4], [6.728, 3.423, 15.536], [2.978, 2.752, 21.857], [9.669, 8.085, 17.603], [7.54, 8.101, 14.41], [3.726, 4.431, 15.596], [8.145, 7.636, 16.209], [1.403, 0.518, 16.069], [4.659, 2.568, 17.528], [1.65, 0.098, 18.39], [2.275, 0.2, 14.337], [2.279, 2.838, 18.094], [5.967, 6.378, 13.026], [0.316, 9.785, 17.153], [4.95, 2.914, 14.593], [8.358, 4.051, 16.163], [9.388, 0.302, 17.914], [9.156, 9.464, 13.404], [1.8, 9.906, 20.215], [0.732, 10.152, 13.489], [7.908, 2.414, 20.19], [9.286, 4.419, 14.49], [2.296, 6.597, 15.613], [8.133, 0.641, 16.079], [5.714, 8.235, 10.327], [1.376, 4.551, 14.43], [7.462, 5.936, 16.338], [6.865, 1.141, 17.501], [3.16, 1.207, 12.882]]}, "run_times": ["melt and quench of 2 cells with the learned potential PET-MAD, 64 runs (170 atoms): 3,289 to 6,056 s each on 4 vCPUs (AMD EPYC, Intel Xeon).", "r²SCAN relaxation, 127 runs (170 atoms): 133 to 1,243 s each on 16 vCPUs (AMD EPYC, Intel Xeon).", "HSE06 single point, 4 runs (170 atoms): 658 to 1,104 s each on 16 vCPUs (AMD EPYC, Intel Xeon)."]}